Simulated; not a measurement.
{"formula": "BaYbZn2Sn2", "space_group": "P-3m1", "property": "orbital make-up of the electronic states", "method": {"name": "r²SCAN, with Löwdin's projections of the states", "program": "our DFT code", "known_error": "In our tests on 61 crystals, our DFT code and VASP agreed within 0.05 eV on a centre and 1 point on a share nine times in ten, but another choice of orbitals often changes a share by 10 to 60% of itself, and typically moves a centre by 0.1 eV, or by 0.3 for an early metal's d and 0.7 for a metal's p."}, "notes": ["Our DFT code projects the states on free atoms' orbitals, made orthogonal by Löwdin's method, and our own script averages over energy, so counts and shares are approximate.", "A shell's centre is the mean energy of the middle 80% of its filled states, over all its element's atoms, and its marks are the means around their 10% and 90% points. Its count includes its share of the bonds, so a formally empty shell has one too.", "In our tests against measurement (in arXiv:1505.05245 and arXiv:2007.11150), r²SCAN put the d states of Zn and Cd 1.6 to 3.2 eV too high.", "Energies are from the Fermi level, and states are counted down to −12 eV, or −17 for Ba 5p, Yb 5d, Zn 3d, Sn 5s and Sn 5p. A shell may have gaps between its marks, so its centre is a mean and needn't be a level. Weight in a distant band can pull a mark far out, and the centre too.", "Densities of states are of both spins, and are converged to about 5%, except beside narrow peaks and in dips. Those at the Fermi level are averaged over about 0.1 eV, so beside a steep edge they take in its tail.", "The rest of the states lies in shells that aren't named, such as most elements' outer s, or in no orbital, as between the atoms. Most metals' empty p shells aren't projected on, so their neighbours' counts and shares take in part of that weight.", "The empty d shell of Ba is projected on for the shares, and not for the counts.", "The d shells of Ba and Yb are wide enough to take in part of the neighbours' states, so their weight in the filled states and at the Fermi level can be too high.", "These states are calculated without spin–orbit coupling, which would split Ba 5p, Sn 5p and Yb 4f.", "The remaining notes are on the crystal's structure and ground state.", "r²SCAN binds trivalent Yb too weakly, by about 0.6 eV for each Yb atom beyond its usual error, and divalent YbCl₂ by 0.4, in our tests against measurement. It also puts Yb's filled 4f levels too high, which narrows the gap of a compound of divalent Yb or closes it."], "caution": "The crystal's structure or ground state is in some doubt; see the notes after the results.", "structure": {"cell": {"a": 4.662, "c": 8.603}, "sites": [["Ba", "1a", 0, 0, 0], ["Yb", "1b", 0, 0, 0.5], ["Zn", "2d", "1/3", "2/3", 0.3296], ["Sn", "2d", "1/3", "2/3", 0.7203]], "relaxed_in": "r²SCAN", "starting_structure": "a calculated one from the Open Quantum Materials Database"}, "values": {"filled_shells": {"Ba 5p": {"electrons_per_atom": 6.0, "centre_eV": -14.11, "lower_mark_eV": -14.2, "upper_mark_eV": -14.0}, "Yb 5d": {"electrons_per_atom": 2.3, "centre_eV": -3.68, "lower_mark_eV": -8.2, "upper_mark_eV": -0.8}, "Yb 4f": {"electrons_per_atom": 13.8, "centre_eV": -0.32, "lower_mark_eV": -0.4, "upper_mark_eV": -0.3}, "Zn 3d": {"electrons_per_atom": 10.0, "centre_eV": -7.73, "lower_mark_eV": -8.0, "upper_mark_eV": -7.4}, "Sn 5s": {"electrons_per_atom": 1.5, "centre_eV": -7.52, "lower_mark_eV": -9.0, "upper_mark_eV": -3.8}, "Sn 5p": {"electrons_per_atom": 3.7, "centre_eV": -2.25, "lower_mark_eV": -5.3, "upper_mark_eV": -0.7}}, "states_at_the_fermi_level_per_eV_per_atom": 0.32, "mean_states_per_eV_per_atom_in_ranges_from_the_fermi_level": {"−1.5 to 0 eV": 1.91, "−0.3 to 0 eV": 2.72, "0 to 0.3 eV": 0.25, "0 to 1.5 eV": 0.45}, "shares_at_the_fermi_level_percent": {"Yb 4f": 36, "Sn 5p": 24, "Yb 5d": 15, "Ba 5d": 11, "Sn 5s": 1, "Zn 3d": 1, "the rest": 12}, "states_at_the_fermi_level_per_eV_per_atom_of_its_element": {"Ba 5d": 0.21, "Yb 5d": 0.29, "Yb 4f": 0.7, "Zn 3d": 0.006, "Sn 5s": 0.011, "Sn 5p": 0.23}}, "ground_state": {"method": "r²SCAN", "program": "our DFT code", "energy_above_hull_meV_per_atom": 2, "magnetic_order": "none"}, "notes_on_the_results": {"notes": ["Within 1.5 eV of the Fermi level the density of states, per eV and atom and averaged over about 0.1 eV, is highest (10.89) at −0.30 eV. It stays above half of that from −0.42 to −0.23 eV. Within 1.5 eV of the Fermi level it is lowest (0.23) at +0.25 eV.", "The remaining notes are on the crystal's structure and ground state.", "Spin–orbit coupling takes the ground state's density of states at the Fermi level from 0.32 to 0.99 per eV per atom. So large a change may come from a sharp peak, and is then unreliable."]}, "run_times": {"this_property": ["Our DFT code, r²SCAN single point with density of states, 2 runs (6 atoms, 324 k-points, 2,048-point k-mesh for the density of states): 8 to 9 s each on 16 vCPUs (AMD EPYC).", "Of these, the runs added for the analysis of the shells (methods run: r²SCAN) used 2.1 vCPU-minutes.", "Of these, the runs added for the analysis of the Fermi level (methods run: r²SCAN) used 2.4 vCPU-minutes.", "A calculation may also rest on runs that weren't added for it."]}}